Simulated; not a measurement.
{"formula": "SrLaCuTe3", "space_group": "P2_1/m", "property": "orbital make-up of the electronic states", "method": {"name": "r²SCAN+rVV10, with Löwdin's projections of the states", "program": "our DFT code", "known_error": "In our tests on 61 crystals, our DFT code and VASP agreed within 0.05 eV on a centre and 1 point on a share nine times in ten, but another choice of orbitals often changes a share by 10 to 60% of itself, and typically moves a centre by 0.1 eV, or by 0.3 for an early metal's d and 0.7 for a metal's p."}, "notes": ["Our DFT code projects the states on free atoms' orbitals, made orthogonal by Löwdin's method, and our own script averages over energy, so counts and shares are approximate.", "A shell's centre is the mean energy of the middle 80% of its filled states, over all its element's atoms, and its marks are the means around their 10% and 90% points. Its count includes its share of the bonds, so a formally empty shell has one too.", "Energies are from the valence-band top, and states are counted down to −12 eV, or −17 for La 5d, Te 5s and Te 5p. A shell may have gaps between its marks, so its centre is a mean and needn't be a level. Weight in a distant band can pull a mark far out, and the centre too.", "The shares of the highest filled and the lowest empty state are means over any states that are degenerate with them. Those within 0.3 eV can differ, since a flatter band nearby can outweigh that state.", "The rest of the states lies in shells that aren't named, such as most elements' outer s, or in no orbital, as between the atoms. Most metals' empty p shells aren't projected on, so their neighbours' counts and shares take in part of that weight.", "The empty d shell of Sr is projected on for the shares, and not for the counts.", "The d shells of Sr and La are wide enough to take in part of the neighbours' states, so their weight in the filled states can be too high.", "The f shell of La is empty in the free atom, so its count is mixed in from other states, and its weight in the filled states depends much on the projection.", "r²SCAN puts the empty f levels of La too low, so their share of the lowest empty states can be too high.", "These states are calculated without spin–orbit coupling, which would split Te 5p.", "The remaining notes are on the crystal's structure and ground state.", "r²SCAN+rVV10 puts Cu's and Ag's filled d levels too high, so such a compound's gap is typically 0.6 to 1.1 eV too narrow, and can close."], "caution": "The crystal's structure or ground state is in some doubt; see the notes after the results.", "structure": {"cell": {"a": 9.39, "b": 4.413, "c": 9.71, "beta": 101.78}, "sites": [["Sr", "2e", 0.1766, 0.25, 0.2379], ["La", "2e", 0.6719, 0.25, 0.1707], ["Cu", "2e", 0.0771, 0.25, 0.5793], ["Te", "2e", 0.0932, 0.25, 0.8601], ["Te", "2e", 0.575, 0.25, 0.8269], ["Te", "2e", 0.7907, 0.25, 0.4958]], "relaxed_in": "r²SCAN+rVV10", "starting_structure": "a calculated one from the Open Quantum Materials Database"}, "values": {"filled_shells": {"La 5d": {"electrons_per_atom": 1.9, "centre_eV": null, "lower_mark_eV": null, "upper_mark_eV": -1.2}, "La 4f": {"electrons_per_atom": 0.2, "centre_eV": -1.56, "lower_mark_eV": -4.1, "upper_mark_eV": -0.5}, "Cu 3d": {"electrons_per_atom": 9.8, "centre_eV": -2.07, "lower_mark_eV": -3.2, "upper_mark_eV": -0.9}, "Te 5s": {"electrons_per_atom": 1.7, "centre_eV": -10.85, "lower_mark_eV": -11.3, "upper_mark_eV": -9.6}, "Te 5p": {"electrons_per_atom": 4.8, "centre_eV": -2.46, "lower_mark_eV": -3.9, "upper_mark_eV": -0.9}}, "shares_within_0.3_eV_of_the_valence_band_top_percent": {"Te 5p": 54, "Cu 3d": 34, "Sr 4d": 4, "La 5d": 4, "La 4f": 2, "the rest": 2}, "shares_within_0.3_eV_of_the_conduction_band_bottom_percent": {"La 5d": 62, "Sr 4d": 20, "Te 5p": 8, "La 4f": 3, "Cu 3d": 1, "the rest": 5}, "shares_of_the_highest_filled_state_percent": {"Te 5p": 55, "Cu 3d": 35, "Sr 4d": 4, "La 5d": 3, "La 4f": 1, "the rest": 1}, "shares_of_the_lowest_empty_state_percent": {"La 5d": 63, "Sr 4d": 22, "Te 5p": 6, "Cu 3d": 2, "La 4f": 1, "the rest": 5}}, "ground_state": {"method": "r²SCAN+rVV10", "program": "our DFT code", "energy_above_hull_meV_per_atom": 62, "magnetic_order": "none"}, "notes_on_the_results": {"notes": ["Part of La 5d lies far down, among the s bands, which pull its lower mark down to −9.3 eV, and can pull its centre too, which comes out at −3.07 eV, so neither is given as a value.", "The remaining notes are on the crystal's structure and ground state.", "The crystal's relaxation moved far from the starting structure."]}, "run_times": {"this_property": ["Our DFT code, r²SCAN+rVV10 single point with density of states, 2 runs (12 atoms, 84 k-points, 468-point k-mesh for the density of states): 51 to 95 s each on 16 vCPUs (Intel Xeon).", "Of these, the runs added for the analysis of the shells (methods run: r²SCAN+rVV10) used 25 vCPU-minutes.", "Of these, the runs added for the analysis of the band edges (methods run: r²SCAN+rVV10) used 14 vCPU-minutes.", "A calculation may also rest on runs that weren't added for it."]}}